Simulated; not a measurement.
{"formula": "La3Cu3Sb4", "space_group": "I-43d", "property": "lattice thermal conductivity", "of": {"temperature_K": 600}, "method": {"name": "the phonons' Boltzmann equation with three-phonon, four-phonon and isotope scattering, and wave-like tunnelling between branches, on forces from r²SCAN", "program": "The DFT code, phono3py 4.13 and FourPhonon 1.3, with our own scripts for the force constants and the isotopes' scattering", "known_error": "In our test of r²SCAN near 300 K on 44 crystals that are bonded in three dimensions, it lay typically 13% above single crystals' measured values and 50% above polycrystals', and one in ten was off by a factor of 2. Our tests used an earlier version of our scripts."}, "notes": ["The crystal is taken as perfectly ordered, and any mixing of its elements on one kind of site, as in a solid solution, would usually lower the conductivity, and greatly if their masses differ widely.", "The conductivity is a mean over directions, for the perfect lattice as it is at 0 K, whether or not that survives to this temperature.", "The force constants were fitted to the forces in 50 randomly displaced supercells, with Born charges found by perturbation theory with r²SCAN.", "The strongest bonds set the cubic forces' share, which says little of a loosely held atom.", "The carriers' medians are weighted by the heat that each mode carries, and that of the free path needn't be the product of the other two. These medians follow whichever modes still carry the heat, so more scattering can raise them.", "Branches are counted from the lowest at each wavevector.", "The phonons' mesh has 343 wavevectors, and a listed mode's share of the heat is that of all its equivalent wavevectors together. The modes nearest Γ also stand for the longer waves that the mesh misses, so their shares, and those of the lowest frequencies, depend on the mesh.", "Tunnelling between branches is in the conductivity, and is left out of the shares of the heat and of the medians.", "Wavevectors q are in the reciprocal axes of the conventional cell.", "The values leave out spin–orbit coupling."], "caution": "The crystal's structure or ground state is in some doubt; see the notes after the results.", "values": {"conductivity_W_per_m_K": 1.4, "isotopically_pure_conductivity_W_per_m_K": 1.4, "conductivity_in_100_nm_grains_W_per_m_K": 1.2, "frequency_below_which_heat_is_carried_in_100_nm_grains_cm-1": {"50%": 50, "90%": 120}, "percent_of_heat_by_the_lowest_three_branches_in_100_nm_grains": 63, "lattice_thermal_diffusivity_mm2_per_s": 0.81, "isochoric_heat_capacity_MJ_per_m3_K": 1.7, "heat_carriers": {"median_free_path_nm": null, "median_speed_km_per_s": 2.3, "median_lifetime_ps": null, "percent_of_heat_capacity_that_carries_half_the_heat": null}, "frequency_below_which_heat_is_carried_cm-1": {"50%": 48, "90%": 114}, "percent_of_heat_by_frequency_cm-1": {"0 to 20": 15, "20 to 40": 25, "40 to 60": 25, "60 to 80": 16, "80 to 100": 5, "100 to 120": 7, "120 to 140": 7, "over 140": 1}, "percent_of_heat_by_branch": {"1": 18, "2": 25, "3": 27, "4": 4, "5": 1, "6": 1, "7 to 60": 25}, "modes_that_carry_the_most_heat": [{"branch": 3, "at": "q = (1/7, 1/7, 0)", "equivalent_wavevectors": 12, "frequency_cm-1": 29, "speed_km_per_s": 4.2, "lifetime_ps": null, "percent_of_heat": null}, {"branch": 2, "at": "q = (1/7, 1/7, 0)", "equivalent_wavevectors": 12, "frequency_cm-1": 17, "speed_km_per_s": 2.5, "lifetime_ps": null, "percent_of_heat": null}, {"branch": 3, "at": "q = (2/7, 1/7, 1/7)", "equivalent_wavevectors": 24, "frequency_cm-1": 49, "speed_km_per_s": 3.9, "lifetime_ps": null, "percent_of_heat": null}, {"branch": 1, "at": "q = (1/7, 1/7, 0)", "equivalent_wavevectors": 12, "frequency_cm-1": 17, "speed_km_per_s": 2.5, "lifetime_ps": null, "percent_of_heat": null}, {"branch": 3, "at": "q = (3/7, 1/7, 0)", "equivalent_wavevectors": 24, "frequency_cm-1": 62, "speed_km_per_s": 3.6, "lifetime_ps": null, "percent_of_heat": null}, {"branch": 2, "at": "q = (2/7, 1/7, 1/7)", "equivalent_wavevectors": 24, "frequency_cm-1": 29, "speed_km_per_s": 2.4, "lifetime_ps": null, "percent_of_heat": null}, {"branch": 3, "at": "q = (2/7, 0, 0)", "equivalent_wavevectors": 6, "frequency_cm-1": 41, "speed_km_per_s": 4.0, "lifetime_ps": null, "percent_of_heat": null}, {"branch": 1, "at": "q = (2/7, 1/7, 1/7)", "equivalent_wavevectors": 24, "frequency_cm-1": 29, "speed_km_per_s": 2.3, "lifetime_ps": null, "percent_of_heat": null}], "heat_capacity_weighted_anharmonic_linewidth_percent_of_frequency": 2.5, "cubic_forces_at_classical_thermal_displacements_percent_of_harmonic": 23, "four_phonon_percent_of_heat_carrying_phonons_scattering": 12, "tunnelling_percent_of_conductivity": 20}, "structure": {"cell": {"a": 9.888}, "sites": [["La", "12a", 0.375, 0, 0.25], ["Cu", "12b", 0.875, 0, 0.25], ["Sb", "16c", 0.0779, 0.0779, 0.0779]], "relaxed_in": "r²SCAN", "starting_structure": "a calculated one from the Materials Project"}, "ground_state": {"method": "r²SCAN", "program": "dft", "energy_above_hull_meV_per_atom": 0, "magnetic_order": "none"}, "notes_on_the_results": {"notes": ["The isotopes' scattering is by Tamura's formula, with each atom's density of modes from our own sum over 16,666 wavevectors, in place of phono3py's widths. The Boltzmann equation's time includes two further solutions that were made as checks.", "The conductivity may not be converged, since the mesh of phonons has only 343 wavevectors.", "In a piezoelectric crystal single modes' lifetimes are sensitive to the dynamical quadrupoles, which are left out. So the listed modes have no lifetimes or shares of the heat, and only the speed is given for the carriers.", "The conductivity would be 14% higher without four-phonon scattering, and unchanged in the relaxation-time approximation.", "Our own correction for the longest sound waves, which phono3py's mesh samples poorly, gives 11% of the conductivity.", "The grains' walls are taken to scatter every phonon. The conductivity in grains includes 0.28 W/(m K) of tunnelling, which was calculated again with the walls' scattering added to the modes' widths.", "Tunnelling isn't calculated again for the mean values without four-phonon scattering and with one isotope of each element, but is held at 0.28 W/(m K).", "By the fitted force constants, the lowest optical mode at Γ is 72 cm⁻¹, with 63% of its kinetic energy on La, 24% on Sb and 13% on Cu; and the lowest mode of the waves that double the cell, at N, is 54 cm⁻¹, moving the atoms mostly across the wavevector, with 43% of its kinetic energy on La, 38% on Sb and 19% on Cu. A mode can be low because its atoms are heavy, so these shares needn't show which atom is held most loosely.", "A separate calculation of its harmonic spectrum, by frozen waves, found no imaginary mode at its own wavevectors.", "The remaining notes are on the crystal's structure and ground state.", "The ground state's band edges weren't searched for again with spin–orbit coupling, so its gap with that may be too wide.", "In r²SCAN, a gap as narrow as this crystal's is often half the real one, or less."]}, "run_times": {"this_property": ["Drawing of randomly displaced supercells: 2 s on 4 vCPUs (Intel Xeon).", "r²SCAN single point, 40 runs: from 72 s (60 atoms, 12 k-points) to 3.6 min (100 atoms, 16 k-points) on 16 vCPUs, summing to 92 min.", "r²SCAN single point, 4 runs: from 4 s (60 atoms, 12 k-points) to 5 s (100 atoms, 12 k-points) on one H100 GPU, summing to 19 s.", "r²SCAN single point, 10 runs: from 2.3 min (60 atoms, 18 k-points) to 7.4 min (80 atoms, 12 k-points) on 4 vCPUs, summing to 40 min.", "r²SCAN DFPT permittivity and Born charges with their ground state (20 atoms, 5×5×5 k-mesh, further k-points of its own for the field's response): 5.9 min on 4 vCPUs (Intel Xeon 6975P-C).", "phono3py and FourPhonon, phonon Boltzmann transport with three-phonon scattering and randomly sampled four-phonon processes, after a fit of force constants to given forces (20 atoms, 343 three-phonon q-points): 3.2 min on 16 vCPUs (Intel Xeon).", "Together these used 29 vCPU-hours and 19 s of an H100."]}}